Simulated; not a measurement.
{"formula": "Cs3PrAc2Se6", "space_group": "C2/m", "property": "effective masses", "method": {"name": "r²SCAN+rVV10 without spin–orbit coupling or phonons, as the bare bands' conductivity masses, averaged over each edge's carriers at 300 K", "program": "Our DFT code and BoltzTraP2 26.3.1", "known_error": "We have no test with 4f electrons in the core, and in our tests against HSE06 with spin–orbit coupling, r²SCAN's mean masses were 8% off for the electrons of 12 semiconductors and 13% off for the holes of nine, which were mostly too light."}, "notes": ["A carrier's mass is the harmonic mean over directions.", "The distance to the next band is the least at one k-point, among the states within 0.1 eV of the edge.", "Spin–orbit coupling on its heavy atoms can change the masses markedly.", "Real 4f levels, which are left out, can lie within the gap, and then take the place of a band edge.", "Coordinates of k are in the reciprocal axes of the conventional cell.", "The remaining notes are on the crystal's structure and ground state.", "Pr is calculated as trivalent, with its 4f electrons held in the core, so their moment and levels are left out. Its PAW file is pslibrary's, regenerated with an added f projector that was set by agreement with VASP.", "The gap in r²SCAN+rVV10 is usually too narrow, but the 4f levels that are left out, above all Pr's and Tb's, can really lie inside a wide gap, and make the real one narrower still.", "With spin–orbit coupling a gap in r²SCAN+rVV10 is usually too narrow, so it needn't be nearer the real one than the gap without.", "The ground state's values with spin–orbit coupling are our DFT code's without it, plus the changes that VASP finds in r²SCAN, since our DFT code can't add it with our PAW files that hold 4f electrons in the core."], "caution": "The crystal's structure or ground state is in some doubt; see the notes after the results.", "values": {"electron_mass_mₑ": 0.52, "electron_masses_by_direction_mₑ": {"along b": 0.49, "at 6° from a": 0.5, "at 6° from the normal to the ab plane": 0.6}, "electron_density_of_states_mass_mₑ": 1.2, "effective_density_of_conduction_states_at_300_K_per_cm3": 3.3e+19, "conduction_bottom_at": "zone-boundary point k = (0, 1, 0)", "distance_to_the_next_conduction_band_eV": 0.32, "hole_mass_mₑ": 1.3, "hole_masses_by_direction_mₑ": {"along a": 0.97, "along b": 0.98, "normal to the ab plane": 3.0}, "hole_density_of_states_mass_mₑ": 2.3, "effective_density_of_valence_states_at_300_K_per_cm3": 8.9e+19, "valence_top_at": "Γ", "distance_to_the_next_valence_band_eV": 0.0}, "structure": {"cell": {"a": 7.841, "b": 13.58, "c": 8.748, "beta": 107.39}, "sites": [["Cs", "2a", 0, 0, 0], ["Cs", "4g", 0, 0.332, 0], ["Pr", "2d", 0, 0.5, 0.5], ["Ac", "4h", 0, 0.1665, 0.5], ["Se", "4i", 0.2422, 0, 0.6975], ["Se", "8j", 0.2275, 0.3381, 0.6968]], "relaxed_in": "r²SCAN+rVV10", "starting_structure": "a calculated one from the Alexandria database"}, "ground_state": {"method": "r²SCAN+rVV10", "program": "our DFT code", "energy_above_hull_meV_per_atom": 4, "magnetic_order_without_4f_moments": "none"}, "notes_on_the_results": {"notes": ["Two bands meet at the valence top, to within 5 meV.", "The remaining notes are on the crystal's structure and ground state.", "The ground state's band edges weren't searched for again with spin–orbit coupling, so its gap with that may be too wide."]}, "run_times": {"this_property": ["Our DFT code, r²SCAN+rVV10 single point with band energies, 6 runs (12 atoms, 3×3×3 k-mesh): from 25 s (bands at 42 k-points) to 1.8 min (bands at 275 k-points) on 16 vCPUs (Intel Xeon), summing to 7.5 min.", "BoltzTraP2, band interpolation and Boltzmann transport (12 atoms, 9 bands, 760 irreducible k-points): 22 s on 4 vCPUs (Intel Xeon).", "Together these used 2.0 vCPU-hours."]}}